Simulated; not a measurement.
{"formula": "TlDyTe2", "space_group": "R-3m", "property": "electronic permittivity and Born charges", "method": {"name": "HSE06 perturbation theory, with the ions held, on the structure from r²SCAN+rVV10", "program": "our DFT code", "known_error": "In our tests of HSE06 on 19 crystals without moments, the electronic permittivity was typically 2% from the measured one, and at worst 35% too low, but no tested crystal had 4f in the core."}, "notes": ["The indices and the reflectance, at normal incidence, hold well below the gap and above the vibrations, and the polarisability is by Clausius and Mossotti's relation. A single permittivity is a mean over directions, and the single index and the reflectance follow from the mean electronic permittivity. The principal indices are listed lowest first, and the birefringence is their spread.", "Tensors have x along a and y in the plane of a and b, and a Born tensor is that of the atom at its site's listed position, with a row for each direction of the field.", "The structure's stability wasn't tested in HSE06.", "The values leave out spin–orbit coupling.", "The remaining notes are on the crystal's structure and ground state.", "Dy is calculated as trivalent, with its 4f electrons held in the core, so their moment and levels are left out. Its PAW file is pslibrary's, regenerated with an added f projector that was set by agreement with VASP.", "Without spin–orbit coupling, a narrow gap in r²SCAN+rVV10 of a compound of Sb, Te, Hg or Tl can be too wide as well as too narrow.", "With spin–orbit coupling a gap in r²SCAN+rVV10 is usually too narrow, so it needn't be nearer the real one than the gap without.", "The ground state's values with spin–orbit coupling are our DFT code's without it, plus the changes that VASP finds in r²SCAN, since our DFT code can't add it with our PAW files that hold 4f electrons in the core."], "caution": "Some of these results are doubtful; see the notes after them.", "structure": {"cell": {"a": 4.399, "c": 24.271}, "sites": [["Tl", "3a", 0, 0, 0], ["Dy", "3b", 0, 0, 0.5], ["Te", "6c", 0, 0, 0.2384]], "relaxed_in": "r²SCAN+rVV10", "starting_structure": "a calculated one from the Materials Project"}, "values": {"electronic_permittivity": 8.72, "refractive_index": 2.95, "principal_refractive_indices": [2.919, 2.919, 3.018], "birefringence": 0.099, "reflectance_below_the_gap": 0.244, "electronic_polarisability_Å3_per_formula_unit": 23.3, "electronic_permittivity_tensor": [[8.52, 0, 0], [0, 8.52, 0], [0, 0, 9.11]], "born_charges_e": [{"site": "Tl", "mean": 2.24, "tensor": [[1.75, 0, 0], [0, 1.75, 0], [0, 0, 3.2]]}, {"site": "Dy", "mean": 3.71, "tensor": [[4.23, 0, 0], [0, 4.23, 0], [0, 0, 2.66]]}, {"site": "Te", "mean": -2.97, "tensor": [[-2.99, 0, 0], [0, -2.99, 0], [0, 0, -2.93]]}]}, "ground_state": {"method": "r²SCAN+rVV10", "program": "our DFT code", "energy_above_hull_meV_per_atom": 0, "magnetic_order_without_4f_moments": "none"}, "notes_on_the_results": {"notes": ["The field's first k-mesh was too coarse, so HSE06's response is from a finer one.", "Where the gap without exact exchange is narrow or closed, as it is here, HSE06's electronic permittivity can be far off.", "The remaining notes are on the crystal's structure and ground state.", "The ground state's band edges weren't searched for again with spin–orbit coupling, so its gap with that may be too wide."]}, "run_times": {"this_property": ["Our DFT code, HSE06 single point (4 atoms, 32 k-points): 16 s on 16 vCPUs (AMD EPYC).", "Our DFT code, HSE06 DFPT permittivity and Born charges with their ground state (4 atoms, 32 k-points): 3.4 min on 16 vCPUs (AMD EPYC).", "Our DFT code, HSE06 DFPT permittivity and Born charges with their ground state (4 atoms, 196 k-points, 256-point k-mesh for the field's response in a reduced basis, 2,160-point k-mesh for the sum of the electric susceptibility, 3×3×3 k-mesh for the exact exchange in that response): 22 min on 32 vCPUs (Intel Xeon).", "Our DFT code, r²SCAN DFPT permittivity and Born charges with their ground state, 2 runs (4 atoms): 35 s (32 k-points) and 4.0 min (108 k-points, 864-point k-mesh for the field's response in a reduced basis, 1,176-point k-mesh for the sum of the electric susceptibility) on 4 vCPUs.", "Together these used 13 vCPU-hours."]}}